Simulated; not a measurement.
{"material": "amorphous Si₉₃B₇ oxynitride with 33% N", "family": "silicate glasses and oxynitrides", "design": {"base": "Si", "second": "B", "second_percent": 7, "third": null, "third_percent": 0, "fourth": null, "fourth_percent": 0, "nitrogen": 33}, "nominal_atomic_percent": {"B": 2.61, "N": 20.72, "O": 42.06, "Si": 34.62}, "method": "One cell of this glass, which learned potentials quenched from the melt and DFT then relaxed. One cell's values scatter about the glass's. Springs kept the hot anions from pairing. So fast a quench leaves more disorder than a real glass has, and the composition may really crystallise or unmix. VASP then calculated the cells in r²SCAN+rVV10 at one k-point, without spin. A cell counts as relaxed if no force is over 0.15 eV/Å. A learned potential proposes how the ions follow a strain or a field, and directions in which it slides are pinned. That can leave one cell's modulus a fifth too high. The moduli are Voigt's averages, an upper bound. Neighbours are counted within 1.32 times the cation's usual distance to its three nearest anions, and their means are over the cations. The mean bond length averages each kind of bond's median. The formation energy is from the elements' crystals and molecules, whose runs had their own cutoff and k-meshes, with no correction. The electrons' responses are plain r²SCAN's. The spectrum is of independent electrons on a finer mesh, with the empty bands raised by HSE06's shift. Tauc's line is fitted where α is 30,000 to 200,000 per cm, and no gap is given where it ends well below the cells' lowest transitions. The index is at 633 nm, from ε∞ in a finite field, with that spectrum's dispersion.", "check_against_measurements": {"summary": "Against measurements on dense films and bulk glasses of oxides and oxynitrides, this method's mean error, and its root-mean-square error in a change, were: density 1% low and 5% (45 cases); Young's modulus 18% low and 21% (29 cases); index 1% high and 3% (34 cases); dielectric constant κ 3% low and 37% (76 cases); Tauc gap 13% low and 23% (31 cases, and 1 with no value). Over amorphous materials of all sorts, they were 1% high and 2% for 50 bond lengths, and 1% high and 13% for 53 coordination numbers. No formation energy or thermal conductivity was compared.", "properties": {"density": {"bar": "met", "least_change_taken_as_resolved": "12%"}, "Young's modulus": {"bar": "missed, with an error in a change of 21% (23% among films), against a bar of 11% and 64% for predicting no change", "least_change_taken_as_resolved": "26%"}, "refractive index": {"bar": "missed, with an error in a change of 4.1% among films, against a bar of 3.5% and 19% for predicting no change", "least_change_taken_as_resolved": "7%"}, "dielectric constant κ": {"bar": "missed, with an error in a change of 37% (45% among films), against a bar of 15% and 90% for predicting no change", "least_change_taken_as_resolved": "45%"}, "Tauc gap": {"bar": "missed, with an error in a change of 23%, against a bar of 9% and 39% for predicting no change", "least_change_taken_as_resolved": "26%"}, "mean bond length": {"bar": "missed, with an error in a change of 2.7% among films, against a bar of 2% and 22% for predicting no change", "least_change_taken_as_resolved": "4%"}, "mean coordination number": {"bar": "missed, with an error in a change of 13% (15% among films), against a bar of 10% and 69% for predicting no change", "least_change_taken_as_resolved": "17%"}}}, "caution": "Some of these results are doubtful; see the notes after them.", "atoms_in_the_cell": {"B": 2, "N": 20, "O": 41, "Si": 34}, "density_g_per_cm3": 2.855, "youngs_modulus_gpa": 156.05, "mean_coordination": 3.917, "mean_bond_length_angstrom": 1.661, "formation_energy_ev_per_atom": -2.218, "bulk_modulus_gpa": 109.649, "shear_modulus_gpa": 61.787, "failures": [], "structure_from_the_learned_potential": {"cubic_cell_side_angstrom": 10.374, "positions_angstrom": {"B": [[1.375, 6.919, 8.906], [1.568, 3.85, 1.1]], "N": [[0.602, 2.964, 1.308], [1.048, 1.027, 5.844], [3.274, 4.296, 3.35], [3.608, 0.08, 4.484], [9.651, 4.565, 9.656], [8.536, 2.406, 10.004], [1.878, 5.644, 8.382], [7.264, 6.097, 6.252], [2.461, 4.746, 0.714], [8.626, 6.867, 3.915], [4.117, 6.703, 2.392], [9.194, 1.731, 6.553], [0.643, 1.981, 8.924], [7.914, 3.683, 4.835], [5.126, 9.463, 2.296], [6.965, 0.486, 0.782], [5.814, 9.677, 6.215], [2.702, 9.06, 2.178], [5.086, 7.5, 4.882], [9.605, 0.831, 1.559]], "O": [[9.247, 7.998, 6.36], [6.498, 7.084, 2.17], [6.603, 1.926, 6.215], [0.704, 8.188, 4.204], [1.125, 10.1, 0.045], [0.865, 3.519, 6.91], [2.065, 5.269, 5.605], [3.094, 2.711, 5.326], [2.029, 0.106, 7.951], [3.184, 1.272, 9.951], [5.196, 7.001, 7.774], [1.667, 1.314, 3.278], [4.591, 5.033, 5.95], [5.549, 2.901, 3.8], [7.025, 0.865, 3.468], [0.507, 6.974, 9.947], [4.499, 5.238, 9.627], [3.132, 8.653, 6.217], [3.127, 3.375, 8.587], [0.048, 8.605, 1.758], [6.542, 8.581, 9.551], [7.75, 2.86, 2.156], [4.302, 7.723, 0.044], [7.814, 3.775, 7.699], [8.559, 6.748, 8.69], [7.02, 0.483, 8.393], [4.6, 1.345, 7.633], [3.931, 1.612, 2.226], [9.246, 9.843, 4.689], [6.267, 5.385, 3.873], [5.081, 3.959, 1.492], [1.74, 8.054, 8.334], [6.984, 4.743, 10.077], [9.715, 1.949, 3.895], [8.935, 9.526, 9.938], [4.135, 9.249, 8.547], [10.001, 5.697, 6.752], [1.539, 6.515, 2.445], [8.757, 6.645, 1.029], [5.426, 2.741, 9.654], [7.952, 9.002, 2.382]], "Si": [[5.504, 4.197, 10.351], [6.73, 10.093, 2.31], [8.078, 7.368, 2.329], [9.435, 6.246, 9.992], [7.672, 5.443, 4.695], [3.73, 0.033, 2.787], [7.121, 2.543, 3.653], [0.408, 2.021, 7.156], [6.011, 0.657, 7.079], [9.529, 8.211, 4.77], [5.51, 6.432, 6.25], [2.882, 5.613, 2.302], [2.784, 9.087, 7.695], [5.476, 6.724, 3.402], [4.128, 2.119, 8.921], [3.324, 4.335, 5.121], [0.255, 1.727, 2.575], [4.121, 8.218, 1.579], [8.09, 3.881, 9.273], [7.91, 2.843, 6.363], [1.109, 5.078, 6.904], [4.507, 9.146, 5.404], [10.155, 2.944, 10.043], [8.69, 6.647, 7.074], [10.058, 9.791, 0.712], [7.357, 9.98, 9.696], [9.824, 0.896, 5.177], [5.111, 8.067, 9.024], [4.413, 3.103, 2.696], [2.411, 1.277, 4.853], [8.129, 1.675, 1.082], [1.749, 0.764, 9.388], [1.31, 8.137, 2.683], [2.975, 4.794, 9.331]]}}, "structure_relaxed_by_dft": {"cubic_cell_side_angstrom": 10.362, "positions_angstrom": {"B": [[1.364, 6.916, 8.868], [1.59, 3.832, 1.148]], "N": [[0.595, 2.967, 1.335], [1.061, 1.039, 5.842], [3.25, 4.279, 3.335], [3.634, 0.086, 4.474], [9.648, 4.575, 9.646], [8.531, 2.417, 10.005], [1.888, 5.645, 8.365], [7.264, 6.092, 6.241], [2.46, 4.731, 0.712], [8.616, 6.866, 3.911], [4.109, 6.693, 2.394], [9.199, 1.747, 6.556], [0.659, 1.984, 8.938], [7.891, 3.678, 4.838], [5.112, 9.453, 2.287], [6.95, 0.483, 0.779], [5.8, 9.634, 6.242], [2.691, 9.047, 2.185], [5.096, 7.494, 4.865], [9.593, 0.826, 1.563]], "O": [[9.222, 8.015, 6.351], [6.497, 7.063, 2.147], [6.611, 1.899, 6.188], [0.707, 8.182, 4.214], [1.126, 10.067, 0.041], [0.877, 3.523, 6.917], [2.062, 5.265, 5.578], [3.104, 2.705, 5.321], [2.023, 0.116, 7.933], [3.198, 1.254, 9.946], [5.183, 6.977, 7.76], [1.672, 1.277, 3.281], [4.591, 5.024, 5.933], [5.525, 2.895, 3.806], [7.005, 0.863, 3.471], [0.532, 6.975, 9.945], [4.492, 5.237, 9.61], [3.116, 8.642, 6.179], [3.139, 3.36, 8.572], [0.031, 8.592, 1.771], [6.504, 8.577, 9.537], [7.727, 2.856, 2.163], [4.274, 7.701, 0.045], [7.791, 3.777, 7.699], [8.563, 6.758, 8.677], [7.034, 0.479, 8.38], [4.613, 1.332, 7.632], [3.921, 1.611, 2.211], [9.251, 9.851, 4.671], [6.267, 5.38, 3.862], [5.081, 3.964, 1.495], [1.637, 8.046, 8.225], [6.981, 4.761, 10.073], [9.721, 1.968, 3.9], [8.916, 9.494, 9.934], [4.074, 9.201, 8.533], [9.997, 5.708, 6.727], [1.529, 6.511, 2.438], [8.76, 6.644, 1.025], [5.439, 2.743, 9.648], [7.934, 8.99, 2.393]], "Si": [[5.504, 4.207, 10.342], [6.715, 10.083, 2.308], [8.075, 7.359, 2.32], [9.442, 6.248, 9.978], [7.672, 5.434, 4.685], [3.713, 0.034, 2.776], [7.099, 2.538, 3.663], [0.426, 2.021, 7.168], [6.02, 0.643, 7.072], [9.512, 8.215, 4.763], [5.512, 6.425, 6.236], [2.872, 5.607, 2.292], [2.735, 9.064, 7.655], [5.477, 6.716, 3.384], [4.142, 2.111, 8.921], [3.324, 4.326, 5.108], [0.262, 1.717, 2.574], [4.108, 8.209, 1.578], [8.084, 3.89, 9.275], [7.902, 2.84, 6.369], [1.118, 5.085, 6.889], [4.509, 9.129, 5.392], [10.151, 2.959, 10.051], [8.683, 6.653, 7.063], [10.042, 9.777, 0.716], [7.342, 9.962, 9.692], [9.829, 0.91, 5.181], [5.08, 8.041, 9.007], [4.404, 3.101, 2.688], [2.427, 1.266, 4.856], [8.118, 1.674, 1.085], [1.756, 0.753, 9.383], [1.3, 8.128, 2.686], [2.967, 4.777, 9.324]]}}, "notes_on_the_results": {"known_limit": "Over the 6 cells of amorphous Si₉₃B₇ oxynitride with 33% N, 3 of the 16 B atoms have only two neighbours. The learned potential's fast quench often leaves such atoms, so boron's coordination here, and the properties that depend on it, needn't be a real glass's."}, "run_times": ["melt and quench on the learned potential PET-MAD-S 1.6 (with VASP's single points, to correct its pressure), 6 runs (97 to 102 atoms): 6,580 to 8,179 s each on 4 vCPUs (AMD EPYC).", "r²SCAN+rVV10 relaxation in VASP, 6 runs (97 to 102 atoms): 197 to 536 s each on 16 vCPUs (AMD EPYC, Intel Xeon).", "r²SCAN response to a field in VASP, 4 runs (97 to 102 atoms): 705 to 1,636 s each on 16 vCPUs (AMD EPYC, Intel Xeon).", "r²SCAN response to a field in VASP (again, by damped steps, as the Born charges had missed their sum rule), 2 runs (102 atoms): 947 to 2,357 s each on 16 vCPUs (AMD EPYC, Intel Xeon).", "r²SCAN+rVV10 force constants in VASP, 4 runs (97 to 102 atoms): 547 to 633 s each on 16 vCPUs (AMD EPYC, Intel Xeon).", "r²SCAN+rVV10 elastic constants in VASP, 6 runs (97 to 102 atoms): 547 to 1,328 s each on 16 vCPUs (AMD EPYC, Intel Xeon).", "HSE06 levels in VASP, 4 runs (97 to 102 atoms): 136 to 168 s each on 16 vCPUs (AMD EPYC, Intel Xeon).", "r²SCAN optical spectrum in VASP, 4 runs (97 to 102 atoms): 369 to 815 s each on 16 vCPUs (AMD EPYC, Intel Xeon)."]}